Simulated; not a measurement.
{"formula": "PtH2Cl6", "space_group": "C2/c", "property": "orbital make-up of the electronic states", "method": {"name": "r²SCAN+rVV10, with Löwdin's projections of the states", "program": "our DFT code", "known_error": "In our tests on 61 crystals, our DFT code and VASP agreed within 0.05 eV on a centre and 1 point on a share nine times in ten, but another choice of orbitals often changes a share by 10 to 60% of itself, and typically moves a centre by 0.1 eV, or by 0.3 for an early metal's d and 0.7 for a metal's p."}, "notes": ["Our DFT code projects the states on free atoms' orbitals, made orthogonal by Löwdin's method, and our own script averages over energy, so counts and shares are approximate.", "A shell's centre is the mean energy of the middle 80% of its filled states, over all its element's atoms, and its marks are the means around their 10% and 90% points. Its count includes its share of the bonds, so a formally empty shell has one too.", "Energies are from the valence-band top, and states are counted down to −12 eV, or −17 for Cl 3p. A shell may have gaps between its marks, so its centre is a mean and needn't be a level. Weight in a distant band can pull a mark far out, and the centre too.", "The shares of the highest filled and the lowest empty state are means over any states that are degenerate with them. Those within 0.3 eV can differ, since a flatter band nearby can outweigh that state.", "The rest of the states lies in shells that aren't named, such as most elements' outer s, or in no orbital, as between the atoms. Most metals' empty p shells aren't projected on, so their neighbours' counts and shares take in part of that weight.", "These states are calculated without spin–orbit coupling, which would split Pt 5d.", "The remaining notes are on the crystal's structure and ground state.", "In our tests on compounds of Rh, Ir, Pd, Pt or Au with oxygen or a halogen, the gap in r²SCAN+rVV10 was typically 30 to 50% narrower than HSE06's, which may itself be too wide."], "caution": "The crystal's structure or ground state is in some doubt; see the notes after the results.", "values": {"filled_shells": {"Pt 5d": {"electrons_per_atom": 8.0, "centre_eV": -3.78, "lower_mark_eV": -5.9, "upper_mark_eV": -0.6}, "H 1s": {"electrons_per_atom": 0.4, "centre_eV": -4.98, "lower_mark_eV": -5.5, "upper_mark_eV": -4.1}, "Cl 3p": {"electrons_per_atom": 5.3, "centre_eV": -2.14, "lower_mark_eV": -5.4, "upper_mark_eV": -0.3}}, "shares_within_0.3_eV_of_the_valence_band_top_percent": {"Cl 3p": 85, "Pt 5d": 15, "the rest": 1}, "shares_within_0.3_eV_of_the_conduction_band_bottom_percent": {"Cl 3p": 56, "Pt 5d": 39, "the rest": 5}, "shares_of_the_highest_filled_state_percent": {"Cl 3p": 81, "Pt 5d": 19, "the rest": 1}, "shares_of_the_lowest_empty_state_percent": {"Cl 3p": 52, "Pt 5d": 42, "the rest": 6}}, "structure": {"cell": {"a": 13.179, "b": 10.684, "c": 6.014, "beta": 112.8}, "sites": [["Pt", "4e", 0, 0.0809, 0.25], ["H", "8f", 0.1235, 0.4801, 0.8358], ["Cl", "8f", 0.1075, 0.0782, 1.0195], ["Cl", "8f", 0.1123, 0.2304, 0.4933], ["Cl", "8f", 0.1368, 0.4098, 1.0215]], "relaxed_in": "r²SCAN+rVV10", "starting_structure": "a calculated one from the Alexandria database"}, "ground_state": {"method": "r²SCAN+rVV10", "program": "our DFT code", "energy_above_hull_meV_per_atom": 14, "magnetic_order": "none"}, "notes_on_the_results": {"notes": ["The remaining notes are on the crystal's structure and ground state.", "The crystal's relaxation moved far from the starting structure."]}, "run_times": {"this_property": ["Our DFT code, r²SCAN+rVV10 single point with density of states (18 atoms, 45 k-points, 490-point k-mesh for the density of states): 19 s on 16 vCPUs (AMD EPYC)."]}}